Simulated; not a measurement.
{"formula": "Y2PdAu8", "space_group": "Immm", "property": "band gap", "method": {"name": "HSE06, without phonons or spin–orbit coupling", "program": "dft", "known_error": "In our tests HSE06 closed several narrow gaps, of up to 0.3 eV, and an optical one of 0.75 eV. A zero can also be false where the real crystal has a lower symmetry."}, "structure": {"cell": {"a": 4.902, "b": 6.799, "c": 12.936}, "sites": [["Y", "4i", 0, 0, 0.294], ["Pd", "2a", 0, 0, 0], ["Au", "4h", 0, 0.2179, 0.5], ["Au", "4j", 0.5, 0, 0.1626], ["Au", "8l", 0, 0.2968, 0.1284]], "relaxed_in": "r²SCAN", "starting_structure": "a calculated one from the Alexandria database"}, "values": {"band_gap_eV": 0.0, "band_gap_with_spin_orbit_eV": null}, "ground_state": {"method": "r²SCAN", "program": "dft", "energy_above_hull_meV_per_atom": 87, "band_gap_eV": 0.0, "band_gap_with_spin_orbit_eV": 0.0, "magnetic_order": "none"}, "notes_on_the_results": {"notes": ["HSE06 with spin–orbit coupling wasn't run, since so plain a metal would have no gap with it either.", "The remaining notes are on the crystal's structure and ground state.", "The crystal's relaxation began in space group C2/m with 11 atoms in the primitive cell, and ended within 0.03 Å of the higher symmetry of space group Immm."]}, "run_times": {"this_property": ["HSE06 single point with band energies (11 atoms, 80 k-points, bands at 9 k-points): 51 s on 16 vCPUs (Intel Xeon)."]}}